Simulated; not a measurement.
{"material": "Ti₂Ga on InAs(001)", "family": "metallic compounds on III–V and II–VI semiconductors", "design": {"semiconductor": "InAs", "face": "(001)", "contact": "Ti2Ga"}, "name": "Ti₂Ga on InAs(001)", "semiconductor": "InAs", "semiconductor_face": "(001)", "contact": "Ti2Ga", "contact_structure": "relaxed from COD 1522382", "contact_space_group": "P6_3/mmc", "spin": "none, so any magnetic order is left out", "terminating_element": null, "segregated_element": null, "method": "Periodic cells of alternating semiconductor and contact, each with two interfaces and its own orientation of the contact, which takes the strain. The learned potential PET-MAD chose each cell's endings and arrangement. Our DFT code then relaxed all but the semiconductor's middle in r²SCAN (PAW, 480 eV). A barrier joins r²SCAN's Fermi level to the bulk's HSE06 band edges through the electrostatic potential in that middle, with spin–orbit coupling in the valence edge. It and the interface energy are means of the cell's two interfaces. The interface energy is against the bulk semiconductor and the strained contact, whose strain energy is the learned potential's, at the chemical potentials given, which are in the middle of any range that is left free, and against the pure element for any added atoms. That with no reservoir has each cell at the potentials that favour it least, of those that the two crystals allow. A relaxation has settled once its forces are under 0.12 eV/Å and the next step promises under 0.03 eV, or once they are under 0.35 eV/Å and two steps have gained under 0.03 eV.", "check_against_measurements": {"summary": "This method failed its comparison with measurements on such contacts. Against 47 published barriers of cleanly laid contacts on III–V crystals, nearly all pure metals and two on an antimony-covered face, it was 0.30 eV off (root mean square), and 0.19 eV too low on average. The difference between two contacts on one crystal was 0.22 eV off, which is worse than the 0.17 eV of predicting none, though the difference between two semiconductors under one metal did beat that. These compounds, the ordered alloys and interface energies are unchecked. So these values are this method's, and aren't known to be a real contact's.", "properties": {}}, "notes": ["arsenic's chemical potential is against its layers as r²SCAN relaxed them, which lie much further apart than in grey arsenic", "every interface is clean and at 0 K; the search lets the outer 3 to 4 Å of each crystal mix, which for a reactive metal can take up most or all of the contact, as that may be only 11 Å thick", "the search is short and can miss the lowest arrangement, and the barriers have no image lowering or band bending", "the k-mesh is shifted to leave out the zone's centre, so states at a band's very edge aren't sampled; a negative barrier means that the Fermi level lies in the band, and its size is rough", "VASP supplied the band edges' small steps from the k-mesh to the true extrema, and the spin–orbit shift"], "caution": "Some of these results are doubtful; see the notes after them.", "electron_barrier_eV": -0.53, "hole_barrier_eV": 0.77, "hse06_band_gap_eV": 0.25, "interface_energy_J_per_m2": 0.07, "interface_energy_with_no_reservoir_J_per_m2": 0.61, "values_are": "means over the cells", "cells_without_a_result": 0, "barrier_standard_error_eV": 0.1, "barrier_standard_error_is": "from these cells' scatter", "chemical_potentials_against_the_elements_eV": {"In": -0.39, "As": -0.39, "Ti": -0.35, "Ga": -0.69}, "cells": [{"contact_face": "(10-11)", "contact_strains_percent": [1.8, 1.1], "area_angstrom2": 93.3, "formula": "As42Ga24In35Ti58", "electron_barrier_eV": -0.43, "hole_barrier_eV": 0.67, "interface_energy_J_per_m2": -0.01, "k_mesh": [4, 4, 1], "largest_force_eV_per_angstrom": 0.114, "relaxation_settled": true, "thickest_mixed_layer_angstrom": 0.5, "contact_atoms": 82, "contact_atoms_over_3.6_angstrom_from_the_semiconductors": 51, "structure_from_the_learned_potential": {"lattice_angstrom": [[4.319, 8.638, 0.0], [-8.638, 4.319, 0.0], [-0.656, -0.207, 37.197]], "species": ["Ti", "Ti", "Ti", "Ga", "Ga", "Ga", "Ti", "Ti", "Ti", "Ga", "Ga", "Ga", "Ti", "Ti", "Ti", "Ti", "Ti", "Ti", "Ti", "Ti", "Ti", "As", "As", "As", "As", "As", "Ti", "As", "In", "In", "In", "In", "In", "As", "As", "As", "As", "As", "In", "In", "In", "In", "In", "As", "As", "As", "As", "As", "In", "In", "In", "In", "In", "As", "As", "As", "As", "As", "In", "In", "In", "In", "In", "As", "As", "As", "As", "As", "In", "In", "In", "In", "In", "As", "As", "As", "As", "As", "In", "In", "In", "In", "In", "As", "As", "As", "As", "As", "In", "In", "In", "In", "In", "As", "As", "As", "As", "As", "As", "Ti", "Ti", "Ti", "Ti", "Ti", "Ti", "Ti", "Ti", "Ti", "Ga", "Ga", "Ga", "Ti", "Ti", "Ti", "Ga", "Ga", "Ga", "Ti", "Ti", "Ti", "Ti", "Ti", "Ti", "Ti", "Ti", "Ti", "Ga", "Ga", "Ga", "Ti", "Ti", "Ti", "Ga", "Ga", "Ga", "Ti", "Ti", "Ti", "Ti", "Ti", "Ti", "Ti", "Ti", "Ti", "Ga", "Ga", "Ga", "Ti", "Ti", "Ti", "Ga", "Ga", "Ga", "Ti", "Ti", "Ti", "Ti", "Ti", "Ti"], "cartesian_positions_angstrom": [[1.035, 2.207, -14.513], [-1.829, 10.751, -14.506], [-0.388, 6.551, -14.466], [-3.166, 12.752, -13.477], [-0.426, 4.119, -13.409], [-1.895, 8.39, -13.351], [-1.408, 1.372, -13.306], [-2.944, 5.693, -13.169], [-4.323, 9.968, -13.21], [-5.472, 7.216, -13.057], [-4.116, 2.98, -13.04], [1.787, 7.185, -12.918], [0.452, 9.256, -11.984], [-5.38, 4.847, -11.637], [1.674, 4.766, -11.734], [0.596, 2.025, -11.619], [-2.2, 10.645, -11.581], [-0.709, 6.378, -11.614], [-2.092, 3.519, -11.469], [4.044, 8.082, -11.352], [-3.622, 7.885, -11.149], [-4.884, 10.102, -10.617], [-2.983, 5.557, -10.449], [-5.963, 7.08, -10.464], [2.518, 9.911, -10.599], [-1.175, 8.566, -10.177], [1.496, 7.3, -10.094], [-2.549, 12.486, -9.803], [0.075, 4.448, -9.104], [-4.556, 4.434, -8.448], [-3.952, 8.631, -8.38], [3.718, 8.63, -8.207], [0.44, 8.693, -7.907], [-0.002, 10.98, -6.851], [-4.336, 6.501, -6.856], [-4.299, 10.743, -6.827], [-0.029, 2.321, -7.056], [0.027, 6.269, -6.941], [2.16, 6.478, -5.344], [-2.16, 2.16, -5.344], [-2.16, 6.478, -5.344], [-2.16, 10.797, -5.344], [-6.478, 6.478, -5.344], [2.16, 8.638, -3.818], [-2.16, 4.319, -3.818], [-2.16, 8.638, -3.818], [-6.478, 4.319, -3.818], [2.16, 4.319, -3.818], [-4.319, 8.638, -2.29], [0.0, 0.0, -2.29], [0.0, 4.319, -2.29], [0.0, 8.638, -2.29], [-4.319, 4.319, -2.29], [-4.319, 10.797, -0.764], [0.0, 2.16, -0.764], [0.0, 6.478, -0.764], [-4.319, 2.16, -0.764], [-4.319, 6.478, -0.764], [-2.16, 6.478, 0.764], [-2.16, 10.797, 0.764], [-6.478, 6.478, 0.764], [2.16, 6.478, 0.764], [-2.16, 2.16, 0.764], [-2.16, 8.638, 2.29], [-6.478, 4.319, 2.29], [2.16, 4.319, 2.29], [2.16, 8.638, 2.29], [-2.16, 4.319, 2.29], [0.0, 4.319, 3.818], [0.0, 8.638, 3.818], [-4.319, 4.319, 3.818], [-4.319, 8.638, 3.818], [4.319, 8.638, 3.818], [0.0, 6.478, 5.344], [-4.319, 2.16, 5.344], [-4.319, 6.478, 5.344], [-4.319, 10.797, 5.344], [0.0, 2.16, 5.344], [-6.507, 6.56, 6.859], [2.158, 6.498, 6.879], [-2.135, 2.15, 6.837], [-2.143, 6.456, 6.841], [-2.176, 10.846, 6.859], [2.292, 8.68, 8.402], [-2.246, 8.627, 8.352], [2.014, 4.349, 8.452], [-1.988, 4.291, 8.44], [-6.567, 4.389, 8.446], [-4.267, 4.214, 9.674], [-0.006, 8.767, 9.674], [-4.427, 8.174, 9.821], [-4.281, 12.715, 10.22], [-0.001, 4.307, 10.343], [-0.768, 10.961, 11.425], [0.72, 6.985, 11.615], [-6.412, 6.836, 11.833], [-3.193, 5.595, 11.866], [-1.842, 1.344, 11.941], [-4.577, 9.953, 11.963], [2.994, 7.696, 12.694], [-4.202, 7.652, 12.736], [-2.96, 3.302, 12.806], [1.549, 4.785, 12.908], [-5.621, 4.704, 12.973], [0.137, 9.09, 12.999], [-1.106, 6.227, 13.187], [0.264, 1.989, 13.206], [-2.429, 10.627, 13.276], [-3.746, 12.612, 14.415], [-2.269, 8.263, 14.404], [-0.936, 3.948, 14.436], [-3.508, 5.485, 14.594], [-4.946, 9.813, 14.603], [-2.052, 1.167, 14.622], [1.256, 7.063, 14.777], [-5.982, 7.065, 14.757], [-4.549, 2.729, 14.863], [1.211, 4.665, 15.839], [-5.978, 4.68, 15.886], [-0.19, 8.956, 15.906], [0.126, 1.906, 16.133], [-1.307, 6.212, 16.131], [-2.748, 10.53, 16.159], [3.349, 7.764, 16.426], [-2.438, 3.444, 16.459], [-3.864, 7.767, 16.389], [1.928, 9.684, 17.483], [-3.846, 5.388, 17.47], [-5.286, 9.684, 17.46], [-4.938, 2.609, 17.723], [-6.367, 6.945, 17.701], [0.84, 6.92, 17.709], [-7.455, 4.171, 17.989], [-0.251, 4.176, 17.977], [-1.704, 8.477, 17.983], [-0.252, 1.779, 19.028], [-1.698, 6.081, 19.04], [-3.144, 10.401, 19.03], [-2.8, 3.329, 19.298], [-4.234, 7.641, 19.283], [2.968, 7.636, 19.293], [0.425, 9.19, 19.554], [-5.327, 4.883, 19.556], [1.87, 4.878, 19.56], [-1.016, 11.12, 20.595], [-6.764, 6.804, 20.594], [0.435, 6.788, 20.61], [-7.85, 4.04, 20.886], [-0.661, 4.042, 20.891], [-2.106, 8.34, 20.869], [-1.741, 1.271, 21.092], [-3.176, 5.594, 21.137], [-4.632, 9.915, 21.117], [-3.185, 3.188, 22.16], [-4.609, 7.524, 22.153], [2.589, 7.514, 22.18], [-5.712, 4.78, 22.432], [1.471, 4.756, 22.494], [0.053, 9.056, 22.406]]}, "structure_relaxed_in_r2scan": {"lattice_angstrom": [[4.319, 8.638, 0.0], [-8.638, 4.319, 0.0], [-0.628, -0.2, 37.181]], "species": ["Ti", "Ti", "Ti", "Ga", "Ga", "Ga", "Ti", "Ti", "Ti", "Ga", "Ga", "Ga", "Ti", "Ti", "Ti", "Ti", "Ti", "Ti", "Ti", "Ti", "Ti", "As", "As", "As", "As", "As", "Ti", "As", "In", "In", "In", "In", "In", "As", "As", "As", "As", "As", "In", "In", "In", "In", "In", "As", "As", "As", "As", "As", "In", "In", "In", "In", "In", "As", "As", "As", "As", "As", "In", "In", "In", "In", "In", "As", "As", "As", "As", "As", "In", "In", "In", "In", "In", "As", "As", "As", "As", "As", "In", "In", "In", "In", "In", "As", "As", "As", "As", "As", "In", "In", "In", "In", "In", "As", "As", "As", "As", "As", "As", "Ti", "Ti", "Ti", "Ti", "Ti", "Ti", "Ti", "Ti", "Ti", "Ga", "Ga", "Ga", "Ti", "Ti", "Ti", "Ga", "Ga", "Ga", "Ti", "Ti", "Ti", "Ti", "Ti", "Ti", "Ti", "Ti", "Ti", "Ga", "Ga", "Ga", "Ti", "Ti", "Ti", "Ga", "Ga", "Ga", "Ti", "Ti", "Ti", "Ti", "Ti", "Ti", "Ti", "Ti", "Ti", "Ga", "Ga", "Ga", "Ti", "Ti", "Ti", "Ga", "Ga", "Ga", "Ti", "Ti", "Ti", "Ti", "Ti", "Ti"], "cartesian_positions_angstrom": [[1.016, 2.215, -14.514], [-1.846, 10.764, -14.474], [-0.394, 6.532, -14.468], [-3.157, 12.78, -13.475], [-0.409, 4.127, -13.396], [-1.871, 8.384, -13.35], [-1.375, 1.383, -13.293], [-2.914, 5.684, -13.162], [-4.308, 10.009, -13.228], [-5.463, 7.226, -13.051], [-4.122, 3.003, -13.002], [1.804, 7.187, -12.942], [0.511, 9.268, -12.029], [-5.347, 4.898, -11.625], [1.69, 4.784, -11.72], [0.584, 2.038, -11.638], [-2.122, 10.623, -11.564], [-0.727, 6.321, -11.593], [-2.071, 3.537, -11.455], [4.09, 8.093, -11.347], [-3.572, 7.918, -11.147], [-4.881, 10.117, -10.613], [-3.007, 5.588, -10.439], [-5.984, 7.112, -10.433], [2.539, 9.908, -10.594], [-1.098, 8.555, -10.22], [1.596, 7.359, -10.15], [-2.517, 12.516, -9.799], [0.087, 4.485, -9.106], [-4.534, 4.399, -8.458], [-3.95, 8.584, -8.385], [3.733, 8.612, -8.213], [0.481, 8.667, -7.948], [-0.007, 10.938, -6.845], [-4.336, 6.468, -6.828], [-4.312, 10.719, -6.826], [-0.022, 2.329, -7.047], [0.006, 6.277, -6.895], [2.16, 6.478, -5.344], [-2.16, 2.16, -5.344], [-2.16, 6.478, -5.344], [-2.16, 10.797, -5.344], [-6.478, 6.478, -5.344], [2.16, 8.638, -3.818], [-2.16, 4.319, -3.818], [-2.16, 8.638, -3.818], [-6.478, 4.319, -3.818], [2.16, 4.319, -3.818], [-4.319, 8.638, -2.29], [0.0, 0.0, -2.29], [0.0, 4.319, -2.29], [0.0, 8.638, -2.29], [-4.319, 4.319, -2.29], [-4.319, 10.797, -0.764], [0.0, 2.16, -0.764], [0.0, 6.478, -0.764], [-4.319, 2.16, -0.764], [-4.319, 6.478, -0.764], [-2.16, 6.478, 0.764], [-2.16, 10.797, 0.764], [-6.478, 6.478, 0.764], [2.16, 6.478, 0.764], [-2.16, 2.16, 0.764], [-2.16, 8.638, 2.29], [-6.478, 4.319, 2.29], [2.16, 4.319, 2.29], [2.16, 8.638, 2.29], [-2.16, 4.319, 2.29], [0.0, 4.319, 3.818], [0.0, 8.638, 3.818], [-4.319, 4.319, 3.818], [-4.319, 8.638, 3.818], [4.319, 8.638, 3.818], [0.0, 6.478, 5.344], [-4.319, 2.16, 5.344], [-4.319, 6.478, 5.344], [-4.319, 10.797, 5.344], [0.0, 2.16, 5.344], [-6.505, 6.576, 6.879], [2.155, 6.5, 6.903], [-2.138, 2.129, 6.858], [-2.143, 6.452, 6.868], [-2.171, 10.829, 6.878], [2.327, 8.664, 8.432], [-2.205, 8.623, 8.388], [2.0, 4.364, 8.47], [-1.989, 4.273, 8.425], [-6.559, 4.388, 8.42], [-4.27, 4.181, 9.686], [0.047, 8.764, 9.748], [-4.424, 8.189, 9.835], [-4.176, 12.718, 10.29], [-0.068, 4.273, 10.402], [-0.828, 10.968, 11.414], [0.673, 6.943, 11.658], [-6.458, 6.78, 11.677], [-3.231, 5.592, 11.86], [-1.899, 1.348, 11.915], [-4.64, 9.93, 11.97], [2.941, 7.703, 12.688], [-4.285, 7.61, 12.754], [-2.952, 3.315, 12.836], [1.539, 4.758, 12.887], [-5.639, 4.728, 12.98], [0.118, 9.087, 12.981], [-1.167, 6.188, 13.194], [0.269, 1.976, 13.188], [-2.49, 10.634, 13.224], [-3.778, 12.609, 14.409], [-2.301, 8.27, 14.365], [-0.927, 3.932, 14.442], [-3.505, 5.461, 14.607], [-4.952, 9.825, 14.626], [-2.024, 1.186, 14.614], [1.246, 7.065, 14.765], [-6.01, 7.06, 14.774], [-4.555, 2.722, 14.858], [1.226, 4.676, 15.855], [-5.968, 4.678, 15.872], [-0.189, 8.959, 15.89], [0.132, 1.902, 16.149], [-1.312, 6.225, 16.136], [-2.743, 10.527, 16.151], [3.345, 7.758, 16.439], [-2.441, 3.445, 16.459], [-3.869, 7.764, 16.39], [1.925, 9.685, 17.474], [-3.846, 5.388, 17.468], [-5.284, 9.681, 17.464], [-4.957, 2.601, 17.703], [-6.378, 6.939, 17.687], [0.838, 6.921, 17.69], [-7.446, 4.172, 17.985], [-0.25, 4.175, 17.976], [-1.7, 8.481, 17.978], [-0.243, 1.778, 19.021], [-1.697, 6.083, 19.021], [-3.134, 10.406, 19.02], [-2.784, 3.33, 19.304], [-4.225, 7.644, 19.292], [2.97, 7.636, 19.29], [0.437, 9.198, 19.554], [-5.313, 4.881, 19.552], [1.882, 4.879, 19.555], [-1.008, 11.125, 20.597], [-6.746, 6.806, 20.587], [0.441, 6.793, 20.593], [-7.81, 4.045, 20.876], [-0.638, 4.041, 20.877], [-2.092, 8.35, 20.88], [-1.729, 1.279, 21.084], [-3.157, 5.592, 21.129], [-4.612, 9.919, 21.106], [-3.162, 3.199, 22.168], [-4.577, 7.53, 22.15], [2.608, 7.518, 22.15], [-5.68, 4.785, 22.412], [1.509, 4.77, 22.462], [0.061, 9.078, 22.377]]}}, {"contact_face": "(10-11)", "contact_strains_percent": [-3.4, -4.1], "area_angstrom2": 111.9, "formula": "As52Ga32In42Ti75", "electron_barrier_eV": -0.62, "hole_barrier_eV": 0.87, "interface_energy_J_per_m2": 0.14, "k_mesh": [4, 2, 1], "largest_force_eV_per_angstrom": 0.101, "relaxation_settled": true, "thickest_mixed_layer_angstrom": 0.7, "contact_atoms": 107, "contact_atoms_over_3.6_angstrom_from_the_semiconductors": 66, "structure_from_the_learned_potential": {"lattice_angstrom": [[8.638, 0.0, 0.0], [0.0, 12.957, 0.0], [-0.006, 0.246, 38.202]], "species": ["Ti", "Ti", "Ti", "Ti", "Ga", "Ga", "Ga", "Ga", "Ti", "Ti", "Ti", "Ti", "Ga", "Ga", "Ga", "Ga", "As", "Ti", "Ti", "Ti", "Ti", "Ti", "Ti", "Ti", "Ti", "Ti", "Ti", "Ti", "As", "As", "As", "As", "As", "As", "As", "In", "In", "In", "In", "In", "In", "As", "As", "As", "As", "As", "As", "In", "In", "In", "In", "In", "In", "As", "As", "As", "As", "As", "As", "In", "In", "In", "In", "In", "In", "As", "As", "As", "As", "As", "As", "In", "In", "In", "In", "In", "In", "As", "As", "As", "As", "As", "As", "In", "In", "In", "In", "In", "In", "As", "As", "As", "As", "As", "As", "In", "In", "In", "In", "In", "In", "As", "As", "As", "As", "As", "As", "In", "In", "In", "In", "In", "In", "As", "As", "As", "As", "As", "As", "As", "As", "Ti", "Ti", "Ti", "Ti", "Ti", "Ti", "Ti", "Ti", "Ti", "Ti", "Ti", "Ti", "Ga", "Ga", "Ga", "Ga", "Ti", "Ti", "Ti", "Ti", "Ga", "Ga", "Ga", "Ga", "Ti", "Ti", "Ti", "Ti", "Ti", "Ti", "Ti", "Ti", "Ti", "Ti", "Ti", "Ti", "Ga", "Ga", "Ga", "Ga", "Ti", "Ti", "Ti", "Ti", "Ga", "Ga", "Ga", "Ga", "Ti", "Ti", "Ti", "Ti", "Ti", "Ti", "Ti", "Ti", "Ti", "Ti", "Ti", "Ti", "Ga", "Ga", "Ga", "Ga", "Ti", "Ti", "Ti", "Ti", "Ga", "Ga", "Ga", "Ga", "Ti", "Ti", "Ti", "Ti", "Ti", "Ti", "Ti", "Ti"], "cartesian_positions_angstrom": [[0.003, 4.026, -14.814], [6.504, 10.555, -14.772], [4.324, 4.024, -14.764], [2.143, 10.555, -14.77], [6.566, 4.82, -13.626], [2.081, 4.818, -13.628], [4.325, 11.215, -13.532], [0.005, 11.215, -13.443], [4.323, 6.649, -13.487], [0.004, 6.582, -13.375], [2.144, 0.102, -13.354], [6.506, 0.102, -13.355], [4.324, 1.776, -13.407], [6.506, 8.38, -13.279], [2.143, 8.379, -13.28], [0.006, 2.006, -13.102], [4.324, 4.578, -12.032], [4.322, 8.972, -11.908], [6.225, 2.703, -11.919], [2.425, 2.704, -11.916], [0.008, 9.016, -11.772], [2.2, 10.968, -11.735], [6.45, 10.967, -11.735], [0.003, 4.332, -11.635], [4.329, 12.951, -11.561], [0.011, 12.947, -11.459], [6.268, 6.459, -11.401], [2.386, 6.457, -11.403], [0.008, 6.685, -10.78], [6.459, 0.488, -10.498], [2.199, 0.49, -10.496], [6.304, 8.875, -10.158], [2.343, 8.874, -10.157], [6.52, 4.266, -9.902], [2.123, 4.265, -9.9], [4.322, -0.009, -8.552], [0.003, 8.646, -8.466], [0.003, -0.052, -8.515], [4.321, 4.248, -8.352], [4.323, 8.712, -8.309], [0.0, 4.224, -8.269], [4.32, 2.074, -6.904], [4.32, 6.475, -6.914], [4.32, 10.89, -6.891], [0.0, 2.026, -6.866], [0.002, 6.489, -6.908], [0.001, 10.793, -6.916], [6.478, 10.797, -5.344], [6.478, 2.16, -5.344], [6.478, 6.478, -5.344], [2.16, 10.797, -5.344], [2.16, 2.16, -5.344], [2.16, 6.478, -5.344], [6.478, 0.0, -3.818], [6.478, 4.319, -3.818], [6.478, 8.638, -3.818], [2.16, 0.0, -3.818], [2.16, 4.319, -3.818], [2.16, 8.638, -3.818], [0.0, 8.638, -2.29], [0.0, 0.0, -2.29], [0.0, 4.319, -2.29], [4.319, 8.638, -2.29], [4.319, 0.0, -2.29], [4.319, 4.319, -2.29], [0.0, 10.797, -0.764], [0.0, 2.16, -0.764], [0.0, 6.478, -0.764], [4.319, 10.797, -0.764], [4.319, 2.16, -0.764], [4.319, 6.478, -0.764], [2.16, 6.478, 0.764], [2.16, 10.797, 0.764], [2.16, 2.16, 0.764], [6.478, 6.478, 0.764], [6.478, 10.797, 0.764], [6.478, 2.16, 0.764], [2.16, 8.638, 2.29], [2.16, 0.0, 2.29], [2.16, 4.319, 2.29], [6.478, 8.638, 2.29], [6.478, 0.0, 2.29], [6.478, 4.319, 2.29], [4.319, 4.319, 3.818], [4.319, 8.638, 3.818], [4.319, 0.0, 3.818], [0.0, 4.319, 3.818], [0.0, 8.638, 3.818], [0.0, 0.0, 3.818], [4.319, 6.478, 5.344], [4.319, 10.797, 5.344], [4.319, 2.16, 5.344], [0.0, 6.478, 5.344], [0.0, 10.797, 5.344], [0.0, 2.16, 5.344], [6.478, 2.186, 6.863], [6.478, 6.46, 6.862], [6.478, 10.794, 6.852], [2.159, 2.163, 6.836], [2.159, 6.47, 6.81], [2.159, 10.783, 6.826], [2.161, 12.945, 8.358], [2.155, 4.346, 8.373], [2.161, 8.605, 8.371], [6.48, 12.963, 8.423], [6.479, 8.628, 8.44], [6.476, 4.332, 8.487], [0.033, 8.728, 9.865], [4.29, 8.73, 9.866], [4.294, 12.954, 9.881], [0.056, 4.375, 9.942], [0.028, 12.955, 9.879], [4.256, 4.372, 9.938], [3.997, 2.206, 11.601], [0.314, 2.204, 11.602], [4.118, 10.709, 11.624], [0.18, 10.704, 11.625], [0.101, 6.69, 11.784], [4.212, 6.686, 11.774], [6.471, 4.444, 12.122], [6.474, 12.903, 12.296], [0.183, 0.041, 12.993], [4.126, 0.044, 12.995], [6.472, 6.786, 12.946], [2.158, 6.735, 13.123], [6.477, 2.253, 13.184], [4.206, 4.275, 13.212], [6.472, 10.639, 13.304], [0.108, 4.283, 13.194], [4.247, 8.828, 13.314], [0.062, 8.828, 13.318], [2.154, 2.258, 13.38], [2.154, 10.725, 13.426], [6.478, 4.754, 14.718], [2.153, 4.747, 14.755], [8.604, 11.208, 14.873], [4.345, 11.209, 14.872], [4.333, 6.594, 14.819], [6.477, 0.089, 14.919], [8.617, 6.595, 14.814], [2.154, 0.088, 14.991], [8.623, 1.878, 15.056], [6.474, 8.458, 14.979], [4.327, 1.876, 15.054], [2.156, 8.447, 15.09], [6.473, 2.591, 16.291], [2.155, 2.592, 16.319], [8.606, 9.031, 16.37], [4.34, 9.033, 16.369], [6.475, 10.931, 16.622], [2.154, 10.91, 16.614], [8.627, 4.454, 16.499], [4.32, 4.455, 16.497], [4.325, 12.777, 16.875], [8.624, 12.777, 16.874], [6.474, 6.356, 16.735], [2.155, 6.337, 16.791], [6.476, 0.54, 18.009], [2.155, 0.524, 18.009], [8.626, 6.97, 18.008], [4.326, 6.973, 18.008], [8.632, 2.34, 18.186], [4.318, 2.343, 18.179], [2.155, 8.812, 18.239], [6.475, 8.809, 18.264], [4.317, 10.608, 18.469], [8.634, 10.606, 18.469], [6.475, 4.161, 18.383], [2.156, 4.153, 18.402], [6.477, 11.354, 19.616], [2.154, 11.347, 19.617], [8.632, 4.833, 19.607], [4.317, 4.838, 19.605], [8.633, 0.217, 19.867], [4.316, 0.216, 19.866], [2.157, 6.675, 19.858], [6.472, 6.676, 19.858], [6.468, 2.068, 20.098], [2.164, 2.057, 20.1], [8.638, 8.499, 20.126], [4.312, 8.504, 20.128], [8.637, 2.742, 21.287], [4.317, 2.756, 21.294], [2.15, 9.257, 21.284], [6.484, 9.255, 21.28], [2.162, 4.561, 21.517], [6.47, 4.563, 21.516], [4.318, 11.028, 21.504], [8.634, 11.048, 21.507], [6.522, 12.869, 21.727], [2.112, 12.863, 21.727], [8.636, 6.359, 21.714], [4.317, 6.362, 21.731], [8.636, 0.623, 23.012], [4.315, 0.518, 22.829], [2.15, 7.089, 22.867], [6.482, 7.09, 22.869], [2.159, 2.456, 23.153], [6.472, 2.456, 23.154], [4.315, 8.953, 23.137], [8.635, 8.926, 23.163]]}, "structure_relaxed_in_r2scan": {"lattice_angstrom": [[8.638, 0.0, 0.0], [0.0, 12.957, 0.0], [-0.006, 0.132, 38.187]], "species": ["Ti", "Ti", "Ti", "Ti", "Ga", "Ga", "Ga", "Ga", "Ti", "Ti", "Ti", "Ti", "Ga", "Ga", "Ga", "Ga", "As", "Ti", "Ti", "Ti", "Ti", "Ti", "Ti", "Ti", "Ti", "Ti", "Ti", "Ti", "As", "As", "As", "As", "As", "As", "As", "In", "In", "In", "In", "In", "In", "As", "As", "As", "As", "As", "As", "In", "In", "In", "In", "In", "In", "As", "As", "As", "As", "As", "As", "In", "In", "In", "In", "In", "In", "As", "As", "As", "As", "As", "As", "In", "In", "In", "In", "In", "In", "As", "As", "As", "As", "As", "As", "In", "In", "In", "In", "In", "In", "As", "As", "As", "As", "As", "As", "In", "In", "In", "In", "In", "In", "As", "As", "As", "As", "As", "As", "In", "In", "In", "In", "In", "In", "As", "As", "As", "As", "As", "As", "As", "As", "Ti", "Ti", "Ti", "Ti", "Ti", "Ti", "Ti", "Ti", "Ti", "Ti", "Ti", "Ti", "Ga", "Ga", "Ga", "Ga", "Ti", "Ti", "Ti", "Ti", "Ga", "Ga", "Ga", "Ga", "Ti", "Ti", "Ti", "Ti", "Ti", "Ti", "Ti", "Ti", "Ti", "Ti", "Ti", "Ti", "Ga", "Ga", "Ga", "Ga", "Ti", "Ti", "Ti", "Ti", "Ga", "Ga", "Ga", "Ga", "Ti", "Ti", "Ti", "Ti", "Ti", "Ti", "Ti", "Ti", "Ti", "Ti", "Ti", "Ti", "Ga", "Ga", "Ga", "Ga", "Ti", "Ti", "Ti", "Ti", "Ga", "Ga", "Ga", "Ga", "Ti", "Ti", "Ti", "Ti", "Ti", "Ti", "Ti", "Ti"], "cartesian_positions_angstrom": [[0.0, 4.077, -14.79], [6.492, 10.638, -14.789], [4.323, 4.083, -14.732], [2.152, 10.635, -14.785], [6.564, 4.888, -13.64], [2.078, 4.885, -13.64], [4.323, 11.261, -13.545], [0.002, 11.177, -13.412], [4.322, 6.727, -13.492], [0.002, 6.644, -13.412], [2.121, 0.136, -13.322], [6.522, 0.138, -13.323], [4.321, 1.839, -13.33], [6.549, 8.473, -13.243], [2.095, 8.47, -13.241], [0.003, 2.034, -13.043], [4.322, 4.676, -12.044], [4.322, 9.041, -11.986], [6.241, 2.796, -11.902], [2.402, 2.796, -11.901], [0.003, 9.045, -11.565], [2.214, 10.978, -11.684], [6.43, 10.977, -11.681], [0.002, 4.384, -11.706], [4.322, 12.908, -11.569], [0.003, 12.879, -11.437], [6.27, 6.518, -11.391], [2.372, 6.516, -11.391], [0.002, 6.688, -10.778], [6.455, 0.614, -10.53], [2.188, 0.613, -10.529], [6.199, 8.892, -10.13], [2.443, 8.892, -10.133], [6.527, 4.337, -9.86], [2.115, 4.337, -9.86], [4.322, -0.134, -8.652], [0.002, 8.733, -8.555], [0.002, -0.111, -8.568], [4.321, 4.178, -8.371], [4.32, 8.678, -8.215], [0.002, 4.267, -8.248], [4.32, 1.985, -6.92], [4.319, 6.401, -6.876], [4.319, 10.883, -6.822], [0.0, 2.024, -6.884], [0.0, 6.557, -6.903], [0.0, 10.799, -6.868], [6.478, 10.797, -5.344], [6.478, 2.16, -5.344], [6.478, 6.478, -5.344], [2.16, 10.797, -5.344], [2.16, 2.16, -5.344], [2.16, 6.478, -5.344], [6.478, 0.0, -3.818], [6.478, 4.319, -3.818], [6.478, 8.638, -3.818], [2.16, 0.0, -3.818], [2.16, 4.319, -3.818], [2.16, 8.638, -3.818], [0.0, 8.638, -2.29], [0.0, 0.0, -2.29], [0.0, 4.319, -2.29], [4.319, 8.638, -2.29], [4.319, 0.0, -2.29], [4.319, 4.319, -2.29], [0.0, 10.797, -0.764], [0.0, 2.16, -0.764], [0.0, 6.478, -0.764], [4.319, 10.797, -0.764], [4.319, 2.16, -0.764], [4.319, 6.478, -0.764], [2.16, 6.478, 0.764], [2.16, 10.797, 0.764], [2.16, 2.16, 0.764], [6.478, 6.478, 0.764], [6.478, 10.797, 0.764], [6.478, 2.16, 0.764], [2.16, 8.638, 2.29], [2.16, 0.0, 2.29], [2.16, 4.319, 2.29], [6.478, 8.638, 2.29], [6.478, 0.0, 2.29], [6.478, 4.319, 2.29], [4.319, 4.319, 3.818], [4.319, 8.638, 3.818], [4.319, 0.0, 3.818], [0.0, 4.319, 3.818], [0.0, 8.638, 3.818], [0.0, 0.0, 3.818], [4.319, 6.478, 5.344], [4.319, 10.797, 5.344], [4.319, 2.16, 5.344], [0.0, 6.478, 5.344], [0.0, 10.797, 5.344], [0.0, 2.16, 5.344], [6.478, 2.171, 6.878], [6.479, 6.481, 6.88], [6.479, 10.82, 6.867], [2.159, 2.155, 6.878], [2.159, 6.495, 6.85], [2.159, 10.835, 6.855], [2.16, 12.963, 8.379], [2.158, 4.366, 8.407], [2.159, 8.647, 8.372], [6.479, 12.969, 8.383], [6.48, 8.648, 8.419], [6.479, 4.345, 8.461], [0.022, 8.723, 9.918], [4.298, 8.724, 9.915], [4.322, 12.95, 9.942], [0.037, 4.395, 9.983], [-0.002, 12.95, 9.943], [4.281, 4.396, 9.981], [3.993, 2.348, 11.688], [0.32, 2.348, 11.69], [4.156, 10.582, 11.772], [0.155, 10.581, 11.774], [0.122, 6.682, 11.774], [4.191, 6.685, 11.768], [6.475, 4.46, 12.172], [6.476, 12.926, 12.288], [0.238, 0.034, 12.759], [4.075, 0.033, 12.759], [6.474, 6.802, 13.026], [2.158, 6.751, 13.186], [6.474, 2.27, 13.208], [4.24, 4.379, 13.314], [6.474, 10.613, 13.24], [0.071, 4.374, 13.32], [4.283, 8.724, 13.474], [0.031, 8.724, 13.474], [2.159, 2.33, 13.431], [2.157, 10.617, 13.495], [6.474, 4.76, 14.785], [2.156, 4.748, 14.792], [8.596, 11.256, 14.841], [4.355, 11.256, 14.839], [4.337, 6.591, 14.944], [6.475, 0.083, 14.942], [8.614, 6.59, 14.938], [2.158, 0.067, 14.846], [8.628, 1.847, 15.03], [6.476, 8.44, 15.084], [4.324, 1.847, 15.033], [2.157, 8.416, 15.182], [6.478, 2.579, 16.302], [2.155, 2.56, 16.367], [8.626, 9.068, 16.412], [4.325, 9.073, 16.412], [6.474, 10.917, 16.609], [2.157, 10.901, 16.621], [8.647, 4.422, 16.512], [4.303, 4.42, 16.505], [4.314, 12.743, 16.901], [8.638, 12.748, 16.9], [6.477, 6.313, 16.831], [2.155, 6.29, 16.855], [6.475, 0.513, 18.009], [2.158, 0.506, 18.031], [8.634, 6.959, 18.027], [4.317, 6.963, 18.022], [8.635, 2.322, 18.209], [4.317, 2.327, 18.205], [2.155, 8.808, 18.269], [6.476, 8.796, 18.27], [4.316, 10.604, 18.511], [8.634, 10.602, 18.508], [6.476, 4.13, 18.427], [2.156, 4.132, 18.459], [6.478, 11.351, 19.646], [2.154, 11.352, 19.648], [8.628, 4.824, 19.641], [4.323, 4.834, 19.637], [8.629, 0.194, 19.879], [4.321, 0.199, 19.898], [2.157, 6.656, 19.891], [6.474, 6.659, 19.882], [6.463, 2.026, 20.108], [2.169, 2.02, 20.115], [8.636, 8.47, 20.138], [4.315, 8.468, 20.136], [8.634, 2.694, 21.291], [4.317, 2.725, 21.316], [2.153, 9.234, 21.272], [6.479, 9.234, 21.269], [2.165, 4.518, 21.534], [6.466, 4.518, 21.534], [4.316, 11.019, 21.512], [8.635, 11.03, 21.512], [6.521, 12.858, 21.759], [2.11, 12.853, 21.762], [8.634, 6.331, 21.747], [4.316, 6.329, 21.761], [8.635, 0.57, 23.054], [4.315, 0.496, 22.874], [2.15, 7.092, 22.878], [6.482, 7.095, 22.877], [2.142, 2.423, 23.18], [6.489, 2.421, 23.182], [4.316, 8.925, 23.133], [8.636, 8.889, 23.146]]}}], "notes_on_the_results": {"notes": ["in cells 1 and 2 the two interfaces together are rich in the semiconductor's anions, as the search could choose among a face's endings and add atoms; a real contact with fewer to draw on could have another barrier", "at electron barriers under 0.11 eV the Fermi level is inside r²SCAN's own conduction band, whose electrons may hold the barrier up", "a negative interface energy may mean that the two crystals gain by reacting, or may come from where a free chemical potential was put in its range. The barrier is that of the arrangements found, and another search could give a different one", "the search could add or remove atoms at the chemical potentials given, as if from a reservoir, and the interface energy includes what that gained; had the two crystals been their only source, with pure elements left over, the same cells would give 0.61 J/m², or less if those elements reacted in turn"]}, "run_times": ["structure search with the learned potential PET-MAD, 2 runs (159 to 201 atoms): 929 to 1,056 s each on 16 vCPUs (AMD EPYC).", "r²SCAN relaxation in our DFT code (159 atoms): 332 s on 16 vCPUs (Intel Xeon).", "r²SCAN single point in our DFT code (159 atoms): 775 s on 60 vCPUs (Intel Xeon).", "r²SCAN relaxation in our DFT code (201 atoms): 453 s on 60 vCPUs (Intel Xeon).", "r²SCAN single point in our DFT code (201 atoms): 207 s on 60 vCPUs (Intel Xeon)."]}